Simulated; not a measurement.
{"formula": "K2LiNpS4", "space_group": "P2/m", "property": "relaxed structure and formation energy", "method": {"name": "r²SCAN", "program": "dft", "known_error": "On compounds of Pa to Cm in our tests, with or without rVV10, it missed over 50 measured formation enthalpies by 0.07 to 0.08 eV per atom and 147 volumes by 2.2% on average."}, "notes": ["A learned potential took the relaxation's first steps, and DFT finished it. No distortion of lower symmetry was looked for, except any that an order of spins or orbitals brings, so the crystal may be unstable against one.", "The values with spin–orbit coupling rest on a further run, with no atom moved and the spins started along c. All the others leave it out. With Pa to Cm we haven't tested the coupling's effect on the formation energy against measurement, and it can differ much between functionals and between programs.", "The hull is built from a list of measured and predicted phases of these elements, in the same method. Most of those were relaxed by a learned potential and then loosely by DFT, which in a few left the potential's cell as it was.", "In our tests the cohesive energies of Th to Cm missed by up to 1 eV per atom.", "A label such as K1 counts that element's sites, in the structure's order.", "The formation energy is relative to bcc K, bcc Li, α-Np and orthorhombic S₈.", "Our list of phases has no other structure of this formula, so none was compared.", "A partly filled 5f shell has several states in r²SCAN, and a calculation can end in one that is up to 0.1 eV per atom above the lowest, with another gap and another ranking of the magnetic orders.", "The moments on neptunium are the spins alone, without the orbital moment, which opposes the spin and is usually as large or larger. The real moments on neptunium, and their order, may be quite different, or they may vanish.", "Neptunium has no stable isotope, so this crystal is radioactive.", "With spin–orbit coupling a gap in r²SCAN is usually too narrow, so it needn't be nearer the real one than the gap without.", "r²SCAN can choose the wrong magnetic order, or give one to a crystal that really has none."], "structure": {"cell": {"a": 6.688, "b": 4.083, "c": 7.577, "beta": 107.24}, "sites": [["K", "1a", 0, 0, 0], ["K", "1e", 0.5, 0.5, 0], ["Li", "1f", 0, 0.5, 0.5], ["Np", "1g", 0.5, 0, 0.5], ["S", "2m", 0.2572, 0, 0.6963], ["S", "2n", 0.2721, 0.5, 0.302]], "relaxed_in": "r²SCAN", "before_relaxation": {"source": "a calculated one from the Alexandria database", "space_group": "P2/m", "cell": {"a": 6.761, "b": 4.067, "c": 7.596, "beta": 107.28}, "sites": [["K", "1a", 0, 0, 0], ["K", "1e", 0.5, 0.5, 0], ["Li", "1f", 0, 0.5, 0.5], ["Np", "1g", 0.5, 0, 0.5], ["S", "2m", 0.255, 0, 0.6942], ["S", "2n", 0.2769, 0.5, 0.3053]]}}, "values": {"formation_energy_eV_per_atom": -1.547, "energy_above_hull_meV_per_atom": 82, "cohesive_energy_eV_per_atom": 3.98, "band_gap_eV": 0.86, "gap_is_direct": false, "least_direct_gap_eV": 0.87, "density_g_per_cm3": 3.78, "volume_Å3_per_atom": 24.7, "magnetic_order": "antiferromagnetic", "kind_of_order_is_decided_in_this_method": true, "net_moment_μB_per_formula_unit": 0.0, "formation_energy_with_spin_orbit_eV_per_atom": -1.556, "band_gap_with_spin_orbit_eV": 0.75, "dimensions_of_bonding": 3, "is_polar": false, "nearest_neighbours_Å": {"Np–S": 2.51, "Li–S": 2.68, "K–S": 3.1}, "neighbours": {"K1": "6 S (4 at 3.20 and 2 at 3.26 Å) [KS₆ octahedron, angles 79 to 101°]", "K2": "6 S (2 at 3.10 and 4 at 3.14 Å) [KS₆ octahedron, angles 74 to 106°]", "Li": "6 S (2 at 2.68 and 4 at 2.80 Å) [LiS₆ octahedron, angles 83 to 97°]", "Np": "6 S (2 at 2.51 and 4 at 2.72 Å) [NpS₆ octahedron, angles 83 to 97°]", "S1": "1 Np at 2.51 Å, 2 Li at 2.80 Å and 3 K (2 at 3.14 and 1 at 3.26 Å)", "S2": "1 Li at 2.68 Å, 2 Np at 2.72 Å and 3 K (1 at 3.10 and 2 at 3.20 Å)"}, "shortest_distances_of_other_pairs_Å": {"K–K": 3.92, "Li–Np": 3.92}, "lowest_mixture_of_other_formulas": [{"formula": "K2NpS3", "space_group": "C2/m", "share_of_atoms": 0.6, "formation_energy_eV_per_atom": -1.793, "structure_is_from": "Alexandria"}, {"formula": "Li2S", "space_group": "Fm-3m", "share_of_atoms": 0.15, "formation_energy_eV_per_atom": -1.511, "structure_is_from": "the Materials Project"}, {"formula": "KLiNpS3", "space_group": "Cmcm", "share_of_atoms": 0.15, "formation_energy_eV_per_atom": -1.767, "structure_is_from": "OQMD"}, {"formula": "KS3", "space_group": "P2_1/c", "share_of_atoms": 0.1, "formation_energy_eV_per_atom": -0.625, "structure_is_from": "the Materials Project"}], "energy_above_that_mixture_meV_per_atom": 82}, "notes_on_the_results": {"notes": ["Through its 6 S, Li shares edges with 2 Li and 4 Np. Through its 6 S, Np shares edges with 4 Li and 2 Np. That count leaves out K.", "Its gap is called direct or indirect in the zone of the magnetic cell, which is twice as large as the crystal's primitive cell and folds its bands. r²SCAN puts the filled 5f levels of neptunium too high and the empty ones too low, so the real gap may be much wider than r²SCAN's."]}, "run_times": {"relaxation_and_ground_state": ["The learned potential PET-OMat, first guess at the structure, which DFT may not use (8 atoms): 6 s on 4 vCPUs (AMD EPYC).", "r²SCAN single point, 17 runs: from 7 s (8 atoms, 60 k-points, light settings) to 1.7 min (16 atoms, 36 k-points, spin-polarised, light settings) on 4 vCPUs, summing to 11 min.", "r²SCAN single point, 7 runs (spin-polarised): from 15 s (8 atoms, 240 k-points) to 2.3 min (32 atoms, 60 k-points) on 16 vCPUs, summing to 5.7 min.", "r²SCAN relaxation, 2 runs (spin-polarised): 63 s (8 atoms, 100 k-points, 7 steps) and 72 s (32 atoms, 24 k-points, 2 steps) on 16 vCPUs (Intel Xeon).", "r²SCAN single point with band energies, 3 runs (16 atoms, spin-polarised): from 27 s (36 k-points, bands at 12 k-points) to 75 s (120 k-points, bands at 124 k-points) on 16 vCPUs (Intel Xeon), summing to 2.6 min.", "r²SCAN+SOC single point with band energies, 2 runs (16 atoms, 36 k-points): 2.8 min (bands at 12 k-points) and 14 min (with a search for the band edges over many further k-points) on 16 vCPUs (Intel Xeon).", "Together these used 8.0 vCPU-hours."]}}